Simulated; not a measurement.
{"formula": "C30H30O4", "space_group": "P-1", "property": "band gap", "method": {"name": "HSE06, without phonons or spin–orbit coupling, but for the values that name the coupling", "program": "dft", "known_error": ""}, "notes": ["Coordinates of k are in the reciprocal axes of the conventional cell."], "values": {"band_gap_eV": 1.75, "gap_type": "indirect", "valence_top_at": "zone-boundary point k = (0.5, 0.5, 0.5)", "conduction_bottom_at": "zone-boundary point k = (0, 0.5, 0.5)", "least_direct_gap_eV": 1.8, "least_direct_gap_at": "zone-boundary point k = (0.5, 0, −0.5)", "band_gap_with_spin_orbit_eV": 1.75}, "structure": {"cell": {"a": 5.941, "b": 6.507, "c": 16.714, "alpha": 81.14, "beta": 86.37, "gamma": 60.05}, "sites": [["C", "2i", -0.0043, 0.2483, 0.3289], ["C", "2i", 0.1101, 0.8371, 0.3902], ["C", "2i", 0.2401, 0.2489, 0.8376], ["C", "2i", 0.2231, 0.0005, 0.3595], ["C", "2i", 0.273, 0.0544, 0.802], ["C", "2i", 0.2801, 0.1192, 0.0495], ["C", "2i", 0.3024, 0.214, 0.4623], ["C", "2i", 0.3406, 0.8949, 0.0217], ["C", "2i", 0.369, 0.0047, 0.4309], ["C", "2i", 0.3965, 0.351, 0.8134], ["C", "2i", 0.4066, 0.9125, 0.2889], ["C", "2i", 0.4468, 0.9775, 0.7395], ["C", "2i", 0.4304, 0.2092, 0.53], ["C", "2i", 0.4313, 0.7283, 0.2496], ["C", "2i", 0.4557, 0.2141, 0.0265], ["H", "2i", -0.009, 0.8338, 0.3438], ["H", "2i", 0.0141, 0.0957, 0.5584], ["H", "2i", 0.0125, 0.4981, 0.9009], ["H", "2i", 0.095, 0.7661, 0.723], ["H", "2i", 0.1513, 0.6852, 0.6246], ["H", "2i", 0.0562, 0.3811, 0.3088], ["H", "2i", 0.1536, 0.974, 0.8227], ["H", "2i", 0.1446, 0.3839, 0.4351], ["H", "2i", 0.2629, 0.6541, 0.41], ["H", "2i", 0.2084, 0.8273, 0.04], ["H", "2i", 0.3171, 0.6419, 0.2684], ["H", "2i", 0.3744, 0.4986, 0.8421], ["H", "2i", 0.3705, 0.3761, 0.5529], ["H", "2i", 0.412, 0.3776, 0.0492], ["H", "2i", 0.4644, 0.8325, 0.7101], ["O", "2i", 0.0577, 0.3312, 0.8944], ["O", "2i", 0.0831, 0.2253, 0.0905]], "relaxed_in": "r²SCAN+rVV10", "starting_structure": "a measured one from the Crystallography Open Database"}, "ground_state": {"method": "r²SCAN+rVV10", "program": "dft", "energy_above_hull_meV_per_atom": 169, "band_gap_eV": 1.21, "magnetic_order": "none"}, "notes_on_the_results": {"notes": ["Spin–orbit coupling doesn't change the gap in r²SCAN on this structure, and so is taken not to change HSE06's.", "The remaining notes are on the crystal's structure and ground state.", "Its volume ends 6% smaller than in the measured structure from which it began. The calculation leaves out thermal and zero-point expansion."]}, "run_times": {"this_property": ["HSE06 single point with band energies (64 atoms, 30 k-points, bands at 9 k-points): 43 s on 32 vCPUs (AMD EPYC).", "r²SCAN single point, 2 runs (64 atoms): 8 s (24 k-points) and 11 s (84 k-points) on 16 vCPUs (AMD EPYC).", "r²SCAN single point with band energies, 3 runs (64 atoms, 24 k-points): from 10 s (bands at 15 k-points) to 19 s (bands at 76 k-points) on 16 vCPUs (AMD EPYC), summing to 47 s.", "r²SCAN+SOC single point with band energies (64 atoms, 24 k-points, with a search for the band edges over many further k-points): 39 s on 16 vCPUs (AMD EPYC).", "Together these used 51 vCPU-minutes.", "Of these, the runs added for a study of the band edges with spin–orbit coupling (methods run: r²SCAN, r²SCAN+SOC) used 28 vCPU-minutes.", "A calculation may also rest on runs that weren't added for it."]}}